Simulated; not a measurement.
{"subject": "Diffusion of one Ir adatom on Al(111) under 3% of biaxial compression", "series": ["Adatoms on Al(111) under 3% of biaxial compression, in which the adatom changes", "Ir adatoms on Al(111), under strain, in which the biaxial strain changes"], "substrate": "The cell has Al₆₄ and one adatom, in 10.95 × 10.95 Å at 60°, and is 22.4 Å high. It was cut from the fcc crystal (a = 3.990 Å in r²SCAN+rVV10), with close-packed rows along x, and its lowest 32 atoms are held. The clean slab was relaxed in each semilocal method, also from one random shake, which found nothing lower by over 0.02 eV. No other reconstruction was tried, whatever the real face does.", "method": {"r²SCAN+rVV10": "Plane-wave PAW in the DFT code, with a cutoff of 570 eV (the middle of a smooth one), 3 × 3 k-points centred on Γ, Gaussian smearing of 0.15 eV extrapolated to zero, and a dipole correction. Sites and saddles were run without spin, unless a test of each found a lower magnetic state. Each site and saddle is converged to 0.03 eV/Å on DFT's own forces, and each saddle's DFT curvature along its path is negative or nearly zero, unless a doubt says otherwise. Forces had an SCF tolerance of 1e-6 eV an atom, which is looser than the default. Each energy had the default, and the program's search for lower electronic states.", "PBEsol": "Converged in the same way at its own lattice constant (+0.6%), with a cutoff of 420 eV. Its points began at r²SCAN+rVV10's, and it had no search of its own for other sites or paths.", "RPBE": "Converged in the same way at its own lattice constant (+1.9%), with a cutoff of 420 eV. Its points began at r²SCAN+rVV10's, and it had no search of its own for other sites or paths.", "search": "The learned potential PET-MAD-S v1.6.0 and then PET-OMAD-S v1.0.0, corrected to this case's 33 r²SCAN+rVV10 points, proposed the structures. From 6 unlike places it found 3 sites and traced 4 paths between sites, and 6 exchanges with one surface atom, of which DFT followed the lowest if it came within about 0.6 eV of the hops. Every energy here is DFT's, but which sites a saddle joins, and the stability of each point in other directions, rest on that corrected potential.", "left_out": "The energies have no zero-point or thermal part, and no spin–orbit coupling. The cell is neutral, and the surface has no defects but those named."}, "known_errors": ["No measurement on a strained, capped, alloyed or partly covered metal was compared. Against 87 measured barriers on flat faces, mostly of metals, r²SCAN+rVV10's median error is 26% (0.08 eV), more often too high than too low, which misses our mark of 20%. Between cases that share an adatom or a substrate and differ by over 0.1 eV, it has the right order in 169 of 186 pairs, with a mean error of 47% of the mean difference. The measurements have errors too, and those of different laboratories sometimes differ severalfold. On the 67 that all three have, the median errors are 25% in r²SCAN+rVV10, 26% in PBEsol and 19% in RPBE.", "Against 26 measured adsorption energies of metal atoms, nearly all on metals, r²SCAN+rVV10's median error is 26% (0.53 eV; always guessing the measured median gives 15%), and it binds too strongly in 21. That misses our mark of 10%.", "A harder search from other starts, begun on another potential, was made for 24 random cases of this sort. It changed none of 31 barriers by over 0.03 eV, and 2 more had a value in only one of the searches. Rearranged structures are only met by chance, and it met one over 0.1 eV below the usual search's lowest in 1 of those cases. In one its lowest site was 1.6 eV (20%) higher.", "In 15 random cases on flat metals, two more layers with a finer k-mesh and more vacuum changed barriers by a mean of 0.01 eV (2% of their mean size) and at most 0.03 eV, and adsorption energies by a mean of 0.04 eV (1% or less of their mean size) and at most 0.14 eV. In 1 case the larger cell gave no barrier. In one more the two cells' lowest sites were unlike structures, 2.8 eV apart.", "In 11 random cases on flat metals, a wider cell changed barriers by a mean of 0.01 eV (3% of their mean size) and at most 0.07 eV, and adsorption energies by a mean of 0.04 eV (1% of their mean size) and at most 0.11 eV. In one more the two cells' lowest sites were unlike structures, 1.1 eV apart."], "meanings": "An adsorption energy is from the clean slab and the free atom, and is negative where the atom binds. A barrier for hopping is the highest saddle on the lowest route that was found from the adatom's lowest site to a copy of it, less that site's energy. A structure counts as rearranged, and not as a site, if an atom of the slab has left its place, or if the adatom lies over 2 Å below where it would touch the slab from above (by covalent radii). In an exchange the adatom takes a surface atom's place, and that atom becomes the adatom. Its barrier also counts from the lowest site.", "energies_eV": {"barrier for hopping, in the easiest direction": {"r²SCAN+rVV10": 0.255, "PBEsol": 0.201, "RPBE": 0.233}, "barrier for exchange with a surface atom": {"r²SCAN+rVV10": 0.502, "PBEsol": 0.521, "RPBE": 0.505}, "adsorption energy": {"r²SCAN+rVV10": -6.547, "PBEsol": -7.418, "RPBE": -6.092}, "energy after an exchange, from the adatom's lowest site": {"r²SCAN+rVV10": -2.057}}, "agreement_between_methods": ["The barrier for hopping spans 0.054 eV among these 3 methods, or 24% of their mean size.", "The adsorption energy spans 1.326 eV among these 3 methods, or 20% of their mean size.", "Of the easiest hop and exchange, the easiest hop is lower in r²SCAN+rVV10, PBEsol and RPBE.", "They agree on the sign of each energy that more than one of them gives."], "rates_per_second": {"about": "At 25, 100, 250 and 400 °C, for crossing one copy of that saddle from the site that its barrier counts from, by transition-state theory with no tunnelling or recrossing. The prefactors haven't been checked against measurements, and an error of 0.1 eV in a barrier changes a rate 49-fold at 25 °C and 5.6-fold at 400 °C.", "hopping, in the easiest direction": {"prefactor": "6.2e12, 7.8e12, 1.1e13, 1.4e13 (assumed to be kT/h, so these rates may be tenfold off or more)", "r²SCAN+rVV10": "3.0e8, 2.8e9, 3.8e10, 1.7e11", "PBEsol": "2.5e9, 1.5e10, 1.3e11, 4.4e11", "RPBE": "7.2e8, 5.5e9, 6.2e10, 2.5e11", "fastest_over_slowest": "8.2, 5.4, 3.3, 2.5"}, "exchange with a surface atom": {"prefactor": "6.2e12, 7.8e12, 1.1e13, 1.4e13 (assumed to be kT/h, so these rates may be tenfold off or more)", "r²SCAN+rVV10": "2.0e4, 1.3e6, 1.6e8, 2.4e9", "PBEsol": "9.7e3, 7.1e5, 1.0e8, 1.8e9", "RPBE": "1.8e4, 1.2e6, 1.5e8, 2.3e9", "fastest_over_slowest": "2.1, 1.8, 1.5, 1.4"}}, "routes_in_r²SCAN+rVV10": {"barrier for hopping, in the easiest direction": "Routes of this height span the whole plane. On the corrected potential one of them has 4 moves, of 0.7, 0.7, 0.7 and 0.7 Å, and advances by (1.4, 2.4) Å.", "barrier for exchange with a surface atom": "On the corrected potential the Al atom that is pushed out ends 1.7 Å from where the adatom was."}, "sites_and_saddles_in_r²SCAN+rVV10": {"lowest site": {"place": "a bridge", "nearest_neighbours_A": "2 Al at 2.29, 1 Al at 2.49, 1 Al at 2.50", "height_over_the_clean_slab's_outermost_atom_A": 1.56, "most_displaced_atom_of_the_slab": "Al, by 0.56 Å", "adatom's_Hirshfeld_moment_muB": 0.0, "change_in_the_work_function_eV": 0.1, "atoms_around_the_adatom_A": "Ir 0.00 0.00 0.00; Al -1.57 0.04 -1.67; Al 1.57 0.04 -1.67; Al 0.00 2.27 -1.02; Al 0.00 -2.21 -1.17; Al 2.80 -2.37 -1.54; Al -2.80 -2.37 -1.54; Al 0.00 -0.76 -3.93; Al 2.78 2.44 -1.55; Al -2.78 2.44 -1.55"}, "saddle of the hop": {"energy_over_the_lowest_site_eV": 0.255, "nearest_neighbours_A": "1 Al at 2.26, 1 Al at 2.38, 1 Al at 2.41, 1 Al at 2.66", "height_over_the_clean_slab's_outermost_atom_A": 1.51, "most_displaced_atom_of_the_slab": "Al, by 0.83 Å", "adatom's_Hirshfeld_moment_muB": 0.0, "change_in_the_work_function_eV": 0.16, "adatom's_rough_share_of_the_motion_along_the_path": 0.21, "atoms_around_the_adatom_A": "Ir 0.00 0.00 0.00; Al 1.11 -0.56 -1.89; Al -1.94 -0.38 -1.32; Al -0.56 1.96 -1.28; Al -0.39 -2.53 -0.74; Al 2.11 1.75 -0.92; Al 2.35 -2.86 -1.45; Al 3.72 -0.48 -1.46; Al -0.46 -1.26 -3.91; Al -3.31 2.00 -1.48; Al 0.94 1.16 -3.89"}, "saddle of the exchange": {"energy_over_the_lowest_site_eV": 0.502, "nearest_neighbours_A": "1 Al at 2.31, 1 Al at 2.32, 1 Al at 2.39, 1 Al at 2.51", "height_over_the_clean_slab's_outermost_atom_A": 1.47, "most_displaced_atom_of_the_slab": "Al, by 1.86 Å, with its neighbours 1 Ir at 2.31, 1 Al at 2.56 Å", "adatom's_Hirshfeld_moment_muB": 0.0, "change_in_the_work_function_eV": 0.2, "adatom's_rough_share_of_the_motion_along_the_path": 0.32, "atoms_around_the_adatom_A": "Ir 0.00 0.00 0.00; Al 0.51 -2.25 0.12; Al -1.12 1.25 -1.61; Al 1.65 1.05 -1.37; Al -1.92 -1.24 -1.05; Al 2.92 -1.37 -1.27; Al 0.34 3.51 -1.39; Al 0.31 0.25 -3.86; Al -3.78 0.99 -1.42; Al -1.02 -3.80 -1.46"}, "end of the exchange": {"energy_over_the_lowest_site_eV": -2.057, "nearest_neighbours_A": "1 Al at 2.46, 2 Al at 2.62, 2 Al at 2.63, 1 Al at 2.66, 2 Al at 2.68, 2 Al at 2.83", "height_over_the_clean_slab's_outermost_atom_A": -0.25, "most_displaced_atom_of_the_slab": "Al, by 2.19 Å, with its neighbours 1 Ir at 2.46 Å", "place": "in the place of the atom that it pushed out", "adatom's_Hirshfeld_moment_muB": 0.0, "change_in_the_work_function_eV": 0.09, "atoms_around_the_adatom_A": "Ir 0.00 0.00 0.00; Al -0.86 -0.52 2.25; Al 1.26 2.28 0.24; Al 2.61 -0.05 0.24; Al -0.08 1.54 -2.12; Al 1.30 -0.84 -2.12; Al -1.43 -0.83 -2.08; Al -1.43 2.26 0.25; Al 1.24 -2.37 0.26; Al -2.81 -0.06 0.26; Al -1.46 -2.42 0.26; Al 2.69 1.55 -2.13; Al -2.84 1.55 -2.11; Al -0.08 -3.24 -2.11"}, "other site 1": {"energy_over_the_lowest_site_eV": 0.127, "nearest_neighbours_A": "1 Al at 2.27, 2 Al at 2.40, 2 Al at 2.65", "height_over_the_clean_slab's_outermost_atom_A": 1.51, "most_displaced_atom_of_the_slab": "Al, by 1.03 Å, with its neighbours 1 Ir at 2.65, 1 Al at 2.74, 1 Al at 2.78, 1 Al at 2.86, 1 Al at 2.92 Å", "adatom's_Hirshfeld_moment_muB": 0.0, "change_in_the_work_function_eV": 0.19, "atoms_around_the_adatom_A": "Ir 0.00 0.00 0.00; Al 1.07 0.62 -1.90; Al -1.96 0.45 -1.32; Al -0.59 -1.92 -1.32; Al 2.02 -1.62 -0.55; Al -0.40 2.56 -0.56; Al -0.47 -0.27 -3.94; Al 2.28 2.91 -1.50; Al 3.66 0.52 -1.50; Al -3.36 -1.94 -1.44"}, "other site 2": {"energy_over_the_lowest_site_eV": 0.24, "nearest_neighbours_A": "1 Al at 2.27, 2 Al at 2.41, 2 Al at 2.68", "height_over_the_clean_slab's_outermost_atom_A": 1.53, "most_displaced_atom_of_the_slab": "Al, by 0.91 Å, with its neighbours 1 Ir at 2.68, 1 Al at 2.71, 1 Al at 2.72, 1 Al at 2.84, 1 Al at 2.88, 1 Al at 2.92 Å", "adatom's_Hirshfeld_moment_muB": 0.0, "change_in_the_work_function_eV": 0.19, "atoms_around_the_adatom_A": "Ir 0.00 0.00 0.00; Al 1.06 -0.61 -1.91; Al -1.97 -0.43 -1.32; Al -0.61 1.92 -1.32; Al -0.41 -2.56 -0.69; Al 2.01 1.63 -0.70; Al 2.30 -2.91 -1.48; Al 3.67 -0.54 -1.48; Al -3.37 1.95 -1.49; Al 0.90 1.10 -3.93; Al -0.50 -1.33 -3.93"}}, "clean_surface": {"work_function_eV": {"r²SCAN+rVV10": 4.14, "PBEsol": 4.13, "RPBE": 4.01}}, "free_atom": {"moment_muB": {"r²SCAN+rVV10": 3.0, "PBEsol": 3.0, "RPBE": 3.0}}, "run_times": ["r²SCAN+rVV10 relaxation of a bulk metal in the DFT code (1 atoms): 7 s on 8 vCPUs (AMD EPYC).", "r²SCAN+rVV10 relaxation of a clean slab (64 atoms): 68 s on 16 vCPUs (AMD EPYC).", "search for sites and paths on the learned potential PET-MAD-S v1.6.0 (65 atoms): 355 s on 8 vCPUs (AMD EPYC).", "r²SCAN+rVV10 single points that steer the search in the DFT code, 9 runs (65 atoms): 11 to 19 s each on one H100.", "search for sites and paths on the learned potential PET-OMAD-S v1.0.0, corrected to the DFT points so far, 4 runs (65 atoms): 267 to 433 s each on 8 vCPUs (AMD EPYC).", "r²SCAN+rVV10 points that settle a minimum, and its search for lower states, in the DFT code, 4 runs (65 atoms): 26 to 41 s each on one H100.", "r²SCAN+rVV10 points that settle a saddle, and its search for lower states, in the DFT code, 3 runs (65 atoms): 26 to 52 s each on one H100.", "r²SCAN+rVV10 single point of a clean slab, with the search for lower states, in the DFT code (64 atoms): 15 s on one H100.", "r²SCAN+rVV10 states of a free atom in the DFT code (1 atoms): 242 s on 8 vCPUs (AMD EPYC).", "PBEsol relaxation of a bulk metal in the DFT code (1 atoms): 5 s on 8 vCPUs (AMD EPYC).", "PBEsol relaxation of a clean slab, 2 runs (64 atoms): 31 to 43 s each on 16 vCPUs (AMD EPYC, Intel Xeon).", "PBEsol single point of a clean slab, with the search for lower states, in the DFT code (64 atoms): 60 s on 16 vCPUs (AMD EPYC).", "PBEsol states of a free atom in the DFT code (1 atoms): 30 s on 8 vCPUs (AMD EPYC).", "PBEsol points that settle a minimum, and its search for lower states, in the DFT code, 3 runs (65 atoms): 18 to 26 s each on one H100.", "PBEsol points that settle a saddle, and its search for lower states, in the DFT code, 3 runs (65 atoms): 18 to 20 s each on one H100.", "RPBE relaxation of a bulk metal in the DFT code (1 atoms): 6 s on 8 vCPUs (AMD EPYC).", "RPBE relaxation of a clean slab, 2 runs (64 atoms): 24 to 107 s each on 16 vCPUs (Intel Xeon).", "RPBE single point of a clean slab, with the search for lower states, in the DFT code (64 atoms): 262 s on 16 vCPUs (Intel Xeon).", "RPBE states of a free atom in the DFT code (1 atoms): 49 s on 8 vCPUs (AMD EPYC).", "RPBE points that settle a minimum, and its search for lower states, in the DFT code, 3 runs (65 atoms): 17 to 19 s each on one H100.", "RPBE points that settle a saddle, and its search for lower states, in the DFT code, 3 runs (65 atoms): 19 to 33 s each on one H100."]}